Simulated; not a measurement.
{"formula": "Fe", "space_group": "Im-3m", "property": "surface energy and work function", "of": {"face": "(1 1 0)", "termination": "Fe, with Fe at 2.03 Å beneath it as cut"}, "method": {"name": "r²SCAN on a slab", "program": "dft", "known_error": "In our r²SCAN tests on four faces of Fe and Ni, work functions were 0.25 to 1.0 eV too low, and Fe's mean surface energy matched measurement; other magnets' are untested."}, "notes": ["The slab was started in the crystal's magnetic order, and no other was tried at the face.", "The surface stress is rough: in our test on one face of a metal, it went from 0.8 to 1.9 N/m with the mesh and the thickness.", "The moments are sizes, for each element's outermost atoms, however deep those lie. Each is within a sphere whose radius is about 0.4 of its atom's shortest bond, so a change in that bond at the face changes the value by that alone.", "The cut breaks 68.9 Fe–Fe (2.48 to 2.87 Å) bonds per nm², for the two new faces together.", "The slab is bare and stoichiometric. A learned potential (PET-OMat) chose its cut and starting positions, from which r²SCAN relaxed it. A reconstruction may have been missed, and no other thickness was tried.", "The remaining notes are on the crystal's structure and ground state.", "r²SCAN can give a metal moments that are too large, or that the real one lacks, and can choose the wrong order."], "values": {"surface_energy_J_per_m2": 2.52, "work_function_eV": 4.87, "tensile_surface_stress_averaged_over_directions_N_per_m": 1.7, "outer_atoms_move_out_from_slab_middle_A": {"Fe": -0.04}, "moment_within_spheres_of_topmost_atoms_μB": {"Fe": 2.95}, "their_moment_within_spheres_in_the_crystal_μB": {"Fe": 2.81}}, "measured": ["The measured work function is 4.5 ± 0.15 eV, at room temperature, by photoelectric yield, on a polycrystalline film (Eastman, Physical Review B, 1970).", "The measured work function is 4.75 eV, on the (100) face, on a single crystal (quoted by Tran et al., arXiv:1902.07811, 2019).", "The measured work function is 5.12 eV, on the (110) face, on a single crystal (quoted by Tran et al., arXiv:1902.07811, 2019).", "The measured work function is 4.81 eV, on the (111) face, on a single crystal (quoted by Tran et al., arXiv:1902.07811, 2019).", "The measured mean surface energy is 2.475 J/m², extrapolated to 0 K, from the liquid's surface tension (quoted by Dannenberg et al., arXiv:0909.0420, 2009).", "A measured value depends on the face, and on how clean and flat the surface was.", "Measured on Fe (Im-3m): mean surface energy 2 J/m² (rounded value).", "Measured on Fe (Im-3m): mean surface energy 1.95 J/m² (in ultra high vacuum or helium).", "Measured on Fe (Im-3m): mean surface energy 2 J/m².", "Measured: work function 5.05 eV (bcc, single crystal, (110) face).", "Measured: work function 5 eV (single crystal, (110) face)."], "structure": {"cell": {"a": 2.866}, "sites": [["Fe", "2a", 0, 0, 0]], "relaxed_in": "r²SCAN", "starting_structure": "a measured one from the Crystallography Open Database", "slab": {"atoms": 8, "thickness_A": 16.2, "surface_cell": {"a": 2.48, "b": 2.48, "gamma": 109.5}}}, "ground_state": {"method": "r²SCAN", "program": "dft", "energy_above_hull_meV_per_atom": 0, "magnetic_order": "ferromagnetic"}, "run_times": {"this_property": ["The learned potential PET-OMat, screening and relaxations of candidate slabs, 3 runs (at most 96 atoms): from 16 s (1 face) to 39 s (7 faces) on 16 vCPUs, summing to 73 s.", "r²SCAN relaxation in a fixed cell, 3 runs (spin-polarised, cell with vacuum, 4 steps): from 66 s (8 atoms, 225 k-points) to 2.0 min (13 atoms, 135 k-points) on 16 vCPUs, summing to 4.9 min.", "r²SCAN single point, 3 runs (spin-polarised, cell with vacuum): from 20 s (11 atoms, 361 k-points) to 91 s (13 atoms, 308 k-points) on 16 vCPUs, summing to 2.7 min.", "r²SCAN single point, 3 runs (1 atom, spin-polarised): from 27 s (15,488 k-points) to 2.0 min (17,248 k-points) on 4 vCPUs, summing to 4.0 min.", "Together these used 2.6 vCPU-hours.", "These runs were for 3 cuts of its faces together."]}}